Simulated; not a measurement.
{"formula": "ScTi2Ru3", "space_group": "P4/mmm", "property": "electric field gradients and quadrupole couplings", "method": {"name": "r²SCAN", "program": "dft", "known_error": "In our tests on 74 crystals, 83 quadrupole couplings of various elements lay typically 10% from the measured ones, and within 25% four times in five, though small ones can be far off."}, "notes": ["The gradients are for atoms at rest. Vzz is the tensor's principal value of largest size. A coupling is the size of eQVzz/h, for the isotope's tabulated quadrupole moment Q (Stone, IAEA, INDC(NDS)-0833, 2021). A site's number counts its element's sites in the structure's order."], "caution": "Some of these results are doubtful; see the notes after them.", "values": {"sites": {"Sc": {"Vzz_1e21_V_per_m2": -0.28, "asymmetry": 0.0, "Vzz_axis": "along c", "isotope": "45Sc", "quadrupole_coupling_size_MHz": 1.5, "highest_NQR_line_MHz": 0.321}, "Ti": {"Vzz_1e21_V_per_m2": -0.06, "asymmetry": 0.0, "isotope": "49Ti", "quadrupole_coupling_size_MHz": 0.356, "highest_NQR_line_MHz": 0.076}, "Ru1": {"Vzz_1e21_V_per_m2": -1.67, "asymmetry": 0.0, "isotope": "101Ru", "quadrupole_coupling_size_MHz": 18.6, "highest_NQR_line_MHz": 5.58}, "Ru2": {"Vzz_1e21_V_per_m2": 1.44, "asymmetry": 0.0, "isotope": "101Ru", "quadrupole_coupling_size_MHz": 16.1, "highest_NQR_line_MHz": 4.82}}}, "structure": {"cell": {"a": 3.097, "c": 9.394}, "sites": [["Sc", "1a", 0, 0, 0], ["Ti", "2g", 0, 0, 0.3351], ["Ru", "1d", 0.5, 0.5, 0.5], ["Ru", "2h", 0.5, 0.5, 0.1807]], "relaxed_in": "r²SCAN", "starting_structure": "a calculated one from the Open Quantum Materials Database"}, "ground_state": {"method": "r²SCAN", "program": "dft", "energy_above_hull_meV_per_atom": 0, "magnetic_order": "none"}, "notes_on_the_results": {"notes": ["At Ti, Ru1 and Ru2, a coarser mesh of k-points may change the gradient by up to a quarter, or by 0.04 × 10²¹ V/m² where it is small."]}, "run_times": {"this_property": ["r²SCAN single point with electric field gradients (6 atoms, 4,056 k-points): 12 s on 16 vCPUs (AMD EPYC).", "r²SCAN single point with electric field gradients (6 atoms, 2,048 k-points): 19 s on 4 vCPUs (AMD EPYC).", "Together these used 4.5 vCPU-minutes."]}}